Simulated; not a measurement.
{"formula": "Sr5OS4", "space_group": "I4", "property": "second-order optical susceptibility", "method": {"name": "r²SCAN perturbation theory to third order, for the electrons at low frequency with the ions held, on the structure from r²SCAN+rVV10", "program": "The DFT code, with our own scripts for the figures over directions", "known_error": "In our tests on 17 crystals with gaps over 1.5 eV in r²SCAN, a main entry was typically 15% from the one measured with infrared light and at worst 3 times it, in NaNO₂, and small entries were far rougher."}, "notes": ["The response has local fields but no excitons, and keeps r²SCAN's own gap, which is about 3.3 eV on its k-mesh, though a mesh can miss the band edges.", "d is half of χ⁽²⁾, in Voigt's notation with x, y and z along a, b and c. Symmetry, and Kleinman's at low frequency, gives the entries that aren't listed, and all change sign in the inverted crystal.", "A powder's d is Kurtz and Perry's root mean square over orientations, which ignores phase matching. The largest d is a size, without its sign.", "Miller's ratio is the powder's d over the cube of the mean linear susceptibility.", "The remaining notes are on the crystal's structure and ground state.", "The gap in r²SCAN+rVV10 is typically 20 to 30% too narrow, by our tests."], "structure": {"cell": {"a": 9.22, "c": 5.959}, "sites": [["Sr", "2a", 0, 0, 0], ["Sr", "8c", 0.0906, 0.2784, 0.4559], ["O", "2a", 0, 0, 0.415], ["S", "8c", 0.0955, 0.2992, 0.9536]], "relaxed_in": "r²SCAN+rVV10", "starting_structure": "a calculated one from the Alexandria database"}, "values": {"powder_d_pm_per_V": 0.71, "largest_d_with_pump_and_harmonic_polarised_alike_pm_per_V": 1.73, "light_polarised_for_that_d": "along c", "d_pm_per_V": {"d33": 1.73, "d31": -0.14}, "refractive_indices_for_light_polarised": {"across c": 2.047, "along c": 2.049}, "miller_ratio_pm_per_V": 0.022}, "ground_state": {"method": "r²SCAN+rVV10", "program": "dft", "energy_above_hull_meV_per_atom": 81, "magnetic_order": "none"}, "run_times": {"this_property": ["r²SCAN DFPT Raman tensors and χ⁽²⁾ with their ground state (10 atoms, 3×3×3 k-mesh, 5×5×5 k-mesh for the density and further k-points of its own for the field's response): 1.7 min on 16 vCPUs (Intel Xeon)."]}}